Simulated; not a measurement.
{"formula": "La2Pd3AgSi4", "space_group": "P-4m2", "property": "optical response and colour of a metal", "method": {"name": "r²SCAN", "program": "dft", "known_error": "In our tests on 21 metals, its reflectance near 633 nm missed the measured one by 4 percentage points in the median, but by 19 to 28 in copper, TiN and AuAl₂, and in an earlier test by 38 in VN."}, "notes": ["The spectrum is that of independent particles, without local fields or spin–orbit coupling. The free electrons' damping isn't calculated, but taken as 0.1 eV. The transitions between bands are smeared by 0.1 eV, and their lifetimes, which would smooth peaks and dips, are left out.", "A reflectance is a flat surface's at normal incidence, and the colour is that of its mirror reflection in daylight. They and ε are means over polarisations. The film is free-standing and has that mean ε, and the sunlight is AM1.5G. The sphere is far smaller than the wavelength, and a value for a range is a mean over photon energy.", "r²SCAN misplaces the f levels of La, so the transitions from or to them are unreliable.", "The lowest plasmon is taken as the first energy at which ε₁ rises through zero with an ε₂ under 2, or under 5 if that zero is sharp. The strongest peak of energy loss can lie far higher. Over 8 eV ε₁ often grazes zero, so the plasmon can be many eV wide, and another zero could have counted. Its energy hasn't been tested against measurement."], "values": {"unscreened_plasma_energy_of_free_electrons_eV": 4.78, "least_unscreened_plasma_energy_over_polarisations_eV": 3.73, "polarisation_of_plasmon_and_onset": "across c", "lowest_plasmon_eV": 14.55, "interband_onset_eV": null, "reflectance_percent": {"450 nm": 45, "550 nm": 46, "633 nm": 51, "650 nm": 52}, "permittivity_at_633_nm": {"ε1": -1.7, "ε2": 15}, "interband_ε2": {"0.5 eV": 48, "0.75 eV": 32, "1 eV": 24, "1.25 eV": 22, "1.5 eV": 16, "2 eV": 14, "3 eV": 8.7, "5 eV": 7.1}, "plasmonic_quality_−ε1/ε2_at_633_nm": 0.11, "colour_CIELAB": {"L*": 74, "a*": 3, "b*": 3, "C*": 4}, "sunlight_absorbed_by_an_opaque_piece_percent": 43, "daylight_through_a_10_nm_film_percent": 34, "width_of_hyperbolic_range_eV": 0.0, "absorption_of_a_small_sphere_in_water_um2_per_um3": {"400 to 700 nm": 22, "700 to 1350 nm": 7.3}, "mean_interband_ε2_from_800_to_2500_nm": 27}, "structure": {"cell": {"a": 4.3, "c": 10.105}, "sites": [["La", "2g", 0, 0.5, 0.2552], ["Pd", "1a", 0, 0, 0], ["Pd", "2g", 0, 0.5, 0.6167], ["Ag", "1b", 0.5, 0.5, 0], ["Si", "1c", 0.5, 0.5, 0.5], ["Si", "1d", 0, 0, 0.5], ["Si", "2g", 0, 0.5, 0.8619]], "relaxed_in": "r²SCAN", "starting_structure": "a guess, made by putting other elements into a known structure and scaling its cell"}, "ground_state": {"method": "r²SCAN", "program": "dft", "energy_above_hull_meV_per_atom": 34, "magnetic_order": "none"}, "notes_on_the_results": {"notes": ["The free electrons' plasma energy is 4.78 eV (5.2 across c and 3.7 along c). The plasmon is given for light polarised across c, where the crystal conducts best. That polarisation's ε₁ first rises through zero at 1.79 eV, but with an ε₂ of 15 that is too damped to count as a plasmon. The lowest zero that is sharp, or has little loss, is the plasmon at 14.55 eV.", "For light polarised across c, the ε₂ of the transitions between bands is already over 1 at 0.3 eV, the lowest energy that is looked at, so no onset is given. A clear window, in which it stays under 1 just above the plasmon, is looked for only where the plasmon lies under 5 eV.", "At 633 nm, depending on the polarisation, it reflects 52% across c and 50% along c, a contrast of 3 points by the unrounded values.", "The absorption of a small sphere of it in water has no strong, clear peak between 0.5 and 5 eV, but rises to 61 μm² per μm³ by 5 eV. The sphere's plasmon needs ε₁ near −3.5 and a small ε₂.", "From 2.20 eV to 3.28 eV, ε₁ is negative for one polarisation and positive for another, and that is the widest of several such stretches. But to count as hyperbolic it has to be larger in size than ε₂ in both, and no such range is 0.05 eV wide. Within that stretch it comes nearest at 2.86 eV, where ε is −2.1 + 10i across c and 1.9 + 9.2i along c."]}, "run_times": {"this_property": ["r²SCAN single point with independent-particle optics (10 atoms, 294 k-points, 147-point k-mesh for the optics, 152 bands, k·p interpolation between the k-points): 2.1 min on 4 vCPUs (Intel Xeon)."]}}